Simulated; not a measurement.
{"title": "Selective deposition: Ru(tmm)(CO)₃ [tricarbonyl(trimethylenemethane)ruthenium] on a layer of the inhibitor BuNH₂ [butylamine] on bare Cu(111)", "layer": {"each_molecule_binds_by": "BuNH₂ → C₄H₁₀N* + ½ H₂", "molecules_in_the_full_cell": 9, "molecules_per_nm2": 6.1, "note": "The layer is taken as given here, whether or not it would form and last at a process's temperature."}, "notation": "A star marks what is bound to the surface, and an inhibitor's group is written as its formula in square brackets.", "series": [{"series": "Selective deposition: Ru(tmm)(CO)₃ [tricarbonyl(trimethylenemethane)ruthenium] on a layer of BuNH₂ [butylamine] on each surface", "what_changes": "the surface"}, {"series": "Selective deposition: each precursor on a layer of BuNH₂ [butylamine] on bare Cu(111)", "what_changes": "the precursor"}, {"series": "Selective deposition: Ru(tmm)(CO)₃ [tricarbonyl(trimethylenemethane)ruthenium] on a layer of each inhibitor on bare Cu(111)", "what_changes": "the inhibitor"}], "method": {"slab": "The slab was cut from the bulk crystal, with 4 atomic layers. The lowest 2 are held at the bulk's places. Its pattern was then repeated in a wider cell. Learned potentials proposed the layer's packing. For this record DFT relaxed all but the 54 held atoms of the slab's 243 (Cu₁₀₈C₃₆H₉₀N₉), in a periodic cell of 13.08 by 13.08 Å at 120° (1.48 nm²) that is 32.5 Å high. Those atoms and that height are the full layer's.", "dft": "Plane-wave PAW DFT, with a cutoff of 540 eV (around which the plane waves fade out), a 2×2 mesh of k-points shifted from Γ by 0.5 and 0.5 of a step, Gaussian smearing of 0.2 eV and a dipole correction. Each gas is one molecule in a box, at the same cutoff. Structures were converged on r²SCAN+rVV10's own forces, to 0.05 eV/Å, or at worst 0.1, unless a doubt says otherwise, by our optimiser, in which a learned potential only chooses the next point. Each energy is then a single point with a search for lower electronic states, magnetic ones included. The values in optB88-vdW and rev-vdW-DF2 are such single points on r²SCAN+rVV10's structures, and not those methods' own minima or saddles.", "search": "The structures were proposed by the potential PET-MAD (PET-MAD-S 1.6, learned from r²SCAN without spin), with D3(BJ) added. For binding, the whole precursor was dropped on the layer from up to 40 starts, and the lowest were briefly annealed with the layer. A reaction's own start counts as bound too, unless the potential's way in to it has a hump that would hinder it. A lower start behind such a hump is noted, or listed as a reaction if it binds by over 1.8 eV. Each search's energies count from the lowest, in DFT, of a few forms of the layer alone, among them any lower one that it had itself made. These reactions were searched, unless a note says otherwise: up to three sorts with the face itself, at the roomiest places that the layer leaves, and the likeliest of a few sorts of attack on the inhibitor. For each, the precursor was lowered into the layer from up to 40 starts, held with its bonds half made, and annealed. The lowest structures were climbed to saddles, or scanned along those bonds. Where the top was low, the precursor was also drawn back out by stages, to look for a higher point on its way in. DFT then converged the best path's top and its products, but didn't follow the path between them. A saddle has a negative curvature in DFT along the reacting bonds, and may have soft unstable motions besides. Where none was reached, the top is a structure that springs held, without the springs' energy, which can lie above or below the true saddle. Where the way in has a top too, the values are for the one whose free energy at 500 K is estimated to be higher, and each rate takes whichever is higher by its own method and temperature. A second learned potential also annealed some of the best structures, and its structure is used where DFT found that clearly lower. A lower pose or path, or another reaction altogether, may exist.", "states": "All of these are r²SCAN+rVV10's, unless a key names another method. An atom's number is its place in the cell, and a bonded neighbour is any atom within about 1.3 times the sum of the covalent radii, which at a saddle can be a mere contact. Energies count from the surface before the step, with any arriving gas far away. The dipole is the whole cell's, and is positive where its positive end is on top. The room above a site is the mean distance to the inhibitors' nearest heavy atom from points 1.5, 3 and 4.5 Å above it, each counted up to 6 Å. Positions are those of the precursor and the atoms that hold it, with the vacuum along +z.", "rates": "Rates are by transition-state theory, from each named method's energies on r²SCAN+rVV10's structures, with a value for each temperature. The spread is the range of the methods' logarithms. rev-vdW-DF2 and optB88-vdW are close kin, so their agreement shows little. Gases are ideal, with their translation, rigid rotation, symmetry number and spin. Estimated vibrations come from a rule of ours, which turns a gas's rigid motions into soft vibrations and is fitted to calculated ones, so their prefactors are only typical ones. On 919 calculated states, most of them outside that fit, it misses the free energy's thermal part by 12% on average (about 13-fold in a rate at 280 °C), and by far more with bulky ligands, so it's shifted to match a like calculated state where there is one. For a bulky precursor that is bonded or reacting on an insulator's layer, that shift instead comes from fits of ours to how tightly its structure is held, made on about 4,000 calculated states. With each face left out in turn, they miss those states' thermal part by 5% on average (about threefold in a rate at 250 °C). They're less sure in the most crowded states, and at a top that is no saddle. On a conductor's layer the same fits are used, and are less sure, since they were made on insulators. They're corrected there by half of their mean miss on the clean face, for that precursor or else for others. Every site is taken to cover 0.2 nm², to match the calculated one, to ignore its neighbours and to trap each molecule that strikes it while it's empty. Desorption follows from that by detailed balance. “At once” marks a constant over kT/h, about 10¹³ s⁻¹, where this theory fails and no spread is given. A reaction's rate is how fast an unreacted site is converted for good, if that were its only reaction. A product can fall back until its by-product leaves, or until a further step uses it up, which is assumed to take a second. Only the time that a site spends unreacted is counted, so a rate can exceed that step's. The rate includes the wait for a molecule, so it can't exceed the collisions, and methods that all reach that limit may still differ on the barrier. Tunnelling, other conformers and a weakly bound molecule's free gliding are left out, so the spread isn't the whole error. These are single steps on an ideal face, and not rates of growth."}, "known_errors": ["This method's transition states missed our check against measurements: r²SCAN+rVV10 put 18 of 19, mostly of small molecules on silicon and metals, lower against the gas than experiments do, and was off by 0.38 eV on average (76% of their mean size, or 3.7 decades in a rate at 250 °C), and rev-vdW-DF2 by 0.30 eV (59%). A second check judged r²SCAN+rVV10's mean errors by pass marks that we fixed beforehand. Its measurements are mostly of small molecules, and its desorptions mostly of weakly bound ones, near 200 K. The 55 free-energy barriers to desorption from metals were 22% off, mostly too high, which passes, but is no better than guessing one value for all (rev-vdW-DF2 was 30% off, mostly too low, and misses). Without Au and Ag r²SCAN+rVV10's error is 32%, which would miss. The 31 on bare oxides and graphite were 18% off, which passes (rev-vdW-DF2 was 29% off, and misses). The 20 prefactors of desorption were 1.5 decades off, mostly too high, which only just passes, but is no better than guessing one value for all. The 16 free-energy barriers to a first reaction on metals were 26% off, mostly too low, which misses (rev-vdW-DF2 was 26% off, mostly too low, and misses). The 14 free-energy barriers to a layer's decomposition on metals were 51% off, mostly too high, which misses, and is no better than guessing one value for all (rev-vdW-DF2 was 50% off, and misses). The worst was four times too high, in a perfect layer that left its fragments no free site, and 3 more layers gave no value. The 10 chances that a precursor reacts at a collision were 4.2 decades off, too high in 8, which misses, and is no better than guessing one value for all (rev-vdW-DF2 was 4.0 decades off, too high in 8, and misses). About half of those references are our estimates from the dose that saturates a face, whereas the calculation is for its best site. The 12 chances that H₂ or CH₄ reacts at a collision with a metal were 1.6 decades off, too high in 12, which passes (rev-vdW-DF2 was 1.0 decades off, too high in 10, and passes). The 43 full layers' densities were 27% off, which misses. On metals the outcome was right for 42 of 43 molecules that react on heating, and 18 of 27 that leave whole, which misses. Another 5 of its slowest cases hadn't ended. No rate was checked for a precursor of Mo, Ru or Hf, on a native oxide, or for any precursor on a layer.", "The layer is one packing in a small periodic cell, on an ideal slab, and a missing molecule repeats in every cell. A real layer has a range of gaps, and boundaries and dirt, and can spread aside to make room. A co-reactant can also change it, as by hydrolysing a silane's remaining ligands. So these numbers don't say whether a real film grows. No barrier in a layer has been checked against a measurement.", "Forty cases on layers were searched again, from another seed and with twice the effort. In r²SCAN+rVV10, 76 bound states moved by 0.06 eV on average (5% of the binding), and three were lower by 0.2 to 0.9 eV. 126 reactions' tops moved by 0.15 eV (13% of their mean distance from the gas's level): 12 were lower by 0.2 to 1.3 eV, and 14 higher by 0.2 to 1.0. So the fastest rate at 250 °C moved over a hundredfold on 17 of 75 faces. Both searches share their potentials and their rules for sites, and can miss the same path.", "Outside the rates, energies are electronic ones, extrapolated to no smearing, with no zero-point, thermal or entropy terms and no spin–orbit coupling. They hold for this slab and coverage, and the slab's size wasn't varied for this case.", "These are calculated steps on ideal slabs, and no forecast of whether or where a film grows, even where the methods agree. A rule that we built on such steps called 22 of 50 published cases of selective deposition rightly (44%), where always saying “no selectivity” gets 25."], "on_the_full_layer": {"the_layer_alone": {"room_above_the_roomiest_site_Å": 1.5, "work_function_eV": 3.0, "dipole_e_Å": 1.59}, "binding": {"value": {"quantity": "adsorption energy of the whole precursor, which is negative where it binds", "eV": {"r²SCAN+rVV10": -0.32, "optB88-vdW": -0.4, "rev-vdW-DF2": -0.25}, "agreement": "The slab's 3 methods with dispersion agree on the sign, and span 0.15 eV, or 47% of r²SCAN+rVV10's value."}, "held_by": "no bond or hydrogen bond, going by distances", "shortest_distances_Å": {"its O to an inhibitor's H": 2.73}, "height_of_its_Ru_above_the_undisturbed_layer's_highest_heavy_atom_Å": 4.0, "bader_charge_of_the_bound_molecule_e": -0.01}, "reactions": [{"sort": "scission of its Ru–CO bond", "equation": "Ru(tmm)(CO)₃ → Ru(tmm)(CO)₂* + CO*"}, {"sort": "scission of its Ru–tmm bond", "equation": "Ru(tmm)(CO)₃ → Ru(CO)₃* + tmm*"}], "not_searched": ["No attack on the inhibitor was searched, since none of the usual sorts suits it and this precursor.", "The clean face's reaction Ru(tmm)(CO)₃ → C₇H₅O₃Ru* + H*, by C–H scission wasn't searched here."], "rates": {"celsius": [150, 250, 350], "gas_pressure_Pa": 10, "log10_collisions_with_a_site_per_second": [4.2, 4.2, 4.1], "the_whole_molecule": {"vibrations": "estimated", "entropy_of_adsorption_J_per_mol_K_at_250_C_and_1_bar": -184, "desorption": {"log10_rate_constant_per_second": {"r²SCAN+rVV10": ["at once", "at once", "at once"], "rev-vdW-DF2": ["at once", "at once", "at once"], "optB88-vdW": ["at once", "at once", "at once"]}}, "log10_share_of_sites_taken_if_it_did_not_react": {"r²SCAN+rVV10": [-10.9, -11.4, -11.8], "rev-vdW-DF2": [-11.7, -12.1, -12.3], "optB88-vdW": [-9.9, -10.6, -11.1], "spread": [1.8, 1.5, 1.2]}}, "reactions": [{"equation": "Ru(tmm)(CO)₃ → Ru(tmm)(CO)₂* + CO*"}, {"equation": "Ru(tmm)(CO)₃ → Ru(CO)₃* + tmm*"}]}}, "on_the_layer_with_one_molecule_missing": {"the_layer_alone": {"room_above_the_roomiest_site_Å": 3.0, "work_function_eV": 3.1, "dipole_e_Å": 1.51}, "binding": {"value": {"quantity": "adsorption energy of the whole precursor, which is negative where it binds", "eV": {"r²SCAN+rVV10": -0.53, "optB88-vdW": -0.7, "rev-vdW-DF2": -0.44}, "agreement": "The slab's 3 methods with dispersion agree on the sign, and span 0.26 eV, or 49% of r²SCAN+rVV10's value."}, "held_by": "no bond or hydrogen bond, going by distances", "shortest_distances_Å": {"its O to an inhibitor's H": 2.66}, "height_of_its_Ru_above_the_undisturbed_layer's_highest_heavy_atom_Å": 2.0, "bader_charge_of_the_bound_molecule_e": -0.01}, "reactions": [{"sort": "scission of its Ru–CO bond", "equation": "Ru(tmm)(CO)₃ → Ru(tmm)(CO)₂* + CO*"}, {"sort": "scission of its Ru–tmm bond", "equation": "Ru(tmm)(CO)₃ → Ru(CO)₃* + tmm*", "outcome": "Its products didn't keep their bonds as DFT relaxed them."}], "not_searched": ["No attack on the inhibitor was searched, since none of the usual sorts suits it and this precursor.", "The clean face's reaction Ru(tmm)(CO)₃ → C₇H₅O₃Ru* + H*, by C–H scission wasn't searched here."], "rates": {"celsius": [150, 250, 350], "gas_pressure_Pa": 10, "log10_collisions_with_a_site_per_second": [4.2, 4.2, 4.1], "the_whole_molecule": {"vibrations": "estimated", "entropy_of_adsorption_J_per_mol_K_at_250_C_and_1_bar": -184, "desorption": {"log10_rate_constant_per_second": {"r²SCAN+rVV10": [12.6, "at once", "at once"], "rev-vdW-DF2": ["at once", "at once", "at once"], "optB88-vdW": [10.5, 11.9, 12.8]}}, "log10_share_of_sites_taken_if_it_did_not_react": {"r²SCAN+rVV10": [-8.3, -9.4, -10.0], "rev-vdW-DF2": [-9.4, -10.3, -10.8], "optB88-vdW": [-6.3, -7.7, -8.7], "spread": [3.1, 2.6, 2.1]}}, "reactions": [{"equation": "Ru(tmm)(CO)₃ → Ru(tmm)(CO)₂* + CO*"}]}}, "run_times": ["annealing of the layer with the learned potential PET-MAD and D3(BJ), 2 runs (228 to 243 atoms): 714 to 738 s each on 16 vCPUs (AMD EPYC).", "search for the precursor's poses on the layer with the learned potential PET-MAD and D3(BJ), 2 runs (245 to 260 atoms): 1,105 to 1,930 s each on 16 vCPUs (AMD EPYC).", "search for the precursor's reaction in the layer with the learned potential PET-MAD and D3(BJ), 4 runs (245 to 260 atoms): 5,100 to 8,284 s each on 16 vCPUs (AMD EPYC, Intel Xeon).", "r²SCAN+rVV10 relaxation of a molecule in the DFT code, with the learned potential PET-MAD choosing the steps (17 atoms): 42 s on 8 vCPUs (AMD EPYC).", "r²SCAN+rVV10 single point of a molecule in the DFT code, with a search for lower electronic states (17 atoms): 45 s on 8 vCPUs (AMD EPYC).", "r²SCAN+rVV10 relaxation, with the learned potential PET-MAD choosing the steps, 8 runs (228 to 260 atoms): 83 to 1,595 s each on 16 vCPUs (AMD EPYC, Intel Xeon).", "anneals by molecular dynamics, and relaxations with a learned potential, and not DFT, 4 runs (245 to 260 atoms): 174 to 203 s each on one shared H100.", "a run of the DFT code that needed more memory, 16 runs (243 to 260 atoms): 395 to 3,633 s each on 16 vCPUs (AMD EPYC, Intel Xeon).", "r²SCAN+rVV10 single point, with a search for lower electronic states, 5 runs (245 to 260 atoms): 1,013 to 3,369 s each on 32 vCPUs (AMD EPYC, Intel Xeon).", "r²SCAN+rVV10 single point, with a search for lower electronic states, 3 runs (228 to 245 atoms): 1,382 to 2,242 s each on 16 vCPUs (AMD EPYC).", "r²SCAN+rVV10 held relaxation, with the learned potential PET-MAD choosing the steps, 2 runs (260 atoms): 1,678 to 2,570 s each on 16 vCPUs (Intel Xeon).", "rev-vdW-DF2 single point, with a search for lower electronic states, 7 runs (243 to 260 atoms): 529 to 1,643 s each on 32 vCPUs (AMD EPYC, Intel Xeon).", "optB88-vdW single point, with a search for lower electronic states, 2 runs (228 to 243 atoms): 3,121 to 4,982 s each on 16 vCPUs (Intel Xeon).", "rev-vdW-DF2 single point of a molecule in the DFT code, with a search for lower electronic states (17 atoms): 36 s on 8 vCPUs (AMD EPYC).", "optB88-vdW single point of a molecule in the DFT code, with a search for lower electronic states (17 atoms): 38 s on 8 vCPUs (AMD EPYC).", "optB88-vdW single point, with a search for lower electronic states, 6 runs (245 to 260 atoms): 581 to 3,447 s each on 32 vCPUs (AMD EPYC, Intel Xeon).", "r²SCAN+rVV10 search for a saddle in the DFT code, with the learned potential PET-MAD choosing the steps, 2 runs (245 atoms): 1,097 to 1,614 s each on 16 vCPUs (Intel Xeon).", "rev-vdW-DF2 single point, with a search for lower electronic states (228 atoms): 867 s on 16 vCPUs (AMD EPYC)."]}